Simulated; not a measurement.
{"formula": "FeV(PO4)2(OH)2", "space_group": "P-1", "property": "altermagnetism and spin splitting", "method": {"name": "r²SCAN+U (U = 2.5 eV on Fe and 1 eV on V)", "program": "dft", "known_error": "Its classing of a given order agreed with a second analysis for all 137 antiferromagnets in our tests, so it is as sure as the calculated order and structure."}, "notes": ["The remaining notes are on the crystal's structure and ground state.", "In our tests on oxides, the gap in r²SCAN with a U missed measured ones by 0.5 eV on average, and was about as often too wide as too narrow.", "r²SCAN+U can choose the wrong magnetic order, or give one to a crystal that really has none."], "values": {"is_altermagnet": false, "largest_spin_moment_within_a_sphere_μB": 4.05}, "structure": {"cell": {"a": 5.022, "b": 5.117, "c": 7.192, "alpha": 109.74, "beta": 107.94, "gamma": 93.28}, "sites": [["Fe", "1a", 0, 0, 0], ["V", "1f", 0.5, 0, 0.5], ["H", "2i", 0.4682, 0.844, 0.7783], ["P", "2i", 0.1364, 0.3865, 0.7503], ["O", "2i", 0.1561, 0.704, 0.8169], ["O", "2i", 0.1672, 0.7646, 0.4138], ["O", "2i", 0.1879, 0.2822, 0.9297], ["O", "2i", 0.3463, 0.3056, 0.633], ["O", "2i", 0.3724, 0.0706, 0.2475]], "relaxed_in": "r²SCAN+U (U = 2.5 eV on Fe and 1 eV on V)", "starting_structure": "a calculated one from the Alexandria database"}, "ground_state": {"method": "r²SCAN+U", "program": "dft", "energy_above_hull_meV_per_atom": 33, "magnetic_order": "antiferromagnetic"}, "notes_on_the_results": {"notes": ["In the calculated order, spins are opposed in all of the Fe–Fe pairs at 5.02 Å and in all at 5.12 Å. The real crystal's pattern can be another.", "It isn't an altermagnet, since a translation takes one spin's atoms to the other's, which makes the two spins' bands the same at every k-point. None of the orders that were searched is one."]}}